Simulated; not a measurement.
{"formula": "LaTh5S6", "space_group": "C2/m", "property": "relaxed structure and formation energy", "method": {"name": "r²SCAN", "program": "our DFT code", "known_error": "On compounds other than oxides and halides in our tests, it missed measured formation enthalpies by 0.06 eV per atom and volumes by 1.6% on average. Its competing phases and elements may have used any of our builds. Put on one zero, their energies agreed within 0.13 meV per atom in nine of ten, but about one magnetic run in fifty ended in another state."}, "notes": ["A learned potential took the relaxation's first steps, and DFT finished it. No distortion of lower symmetry was looked for, except any that an order of spins or orbitals brings, so the crystal may be unstable against one.", "The values with spin–orbit coupling rest on a further run, with no atom moved. All the others leave it out. In our tests on ThN and ThTe, the coupling raised the formation energy by 0.01 eV per atom in our DFT code, but by 0.06 and 0.03 in VASP.", "The hull is built from a list of measured and predicted phases of these elements, in the same method. Most of those were relaxed by a learned potential and then loosely by DFT, which in a few left the potential's cell as it was.", "In our tests the cohesive energies of Th to Cm missed by up to 1 eV per atom.", "The states at the Fermi level are averaged over about 0.1 eV.", "A label such as Th1 counts that element's sites, in the structure's order.", "The formation energy is relative to double hcp La, fcc Th and orthorhombic S₈.", "Our list of phases has no other structure of this formula, so none was compared.", "Thorium has no stable isotope, so this crystal is radioactive."], "values": {"formation_energy_eV_per_atom": -2.099, "energy_above_hull_meV_per_atom": 7, "cohesive_energy_eV_per_atom": 6.38, "band_gap_eV": 0.0, "states_at_fermi_level_per_eV_per_atom": 0.57, "unenhanced_sommerfeld_coefficient_mJ_per_K2_per_mol_of_atoms": 1.35, "density_g_per_cm3": 8.7, "volume_Å3_per_atom": 23.72, "magnetic_order": "none", "formation_energy_with_spin_orbit_eV_per_atom": -2.086, "band_gap_with_spin_orbit_eV": 0.0, "states_at_fermi_level_with_spin_orbit_per_eV_per_atom": 0.58, "dimensions_of_bonding": 3, "is_polar": false, "nearest_neighbours_Å": {"Th–S": 2.85, "La–S": 2.9}, "neighbours": {"La": "6 S (2 at 2.90 and 4 at 2.91 Å) [LaS₆ octahedron]", "Th1": "6 S (2 at 2.85 and 4 at 2.87 Å) [ThS₆ octahedron]", "Th2": "6 S (2 at 2.86 and 4 at 2.87 Å) [ThS₆ octahedron]", "Th3": "6 S (2 at 2.86, 2 at 2.87 and 2 at 2.88 Å) and 10 Th at 4.01 to 4.09 Å [ThS₆ octahedron]", "S1": "5 Th (1 at 2.85, 2 at 2.86 and 2 at 2.87 Å) and 1 La at 2.90 Å", "S2": "5 Th (1 at 2.86, 3 at 2.87 and 1 at 2.88 Å) and 1 La at 2.91 Å"}, "lowest_mixture_of_other_formulas": [{"formula": "ThS", "space_group": "Fm-3m", "share_of_atoms": 0.833, "formation_energy_eV_per_atom": -2.041, "structure_is_from": "the Materials Project"}, {"formula": "LaS", "space_group": "Fm-3m", "share_of_atoms": 0.167, "formation_energy_eV_per_atom": -2.435, "structure_is_from": "the Materials Project"}], "energy_above_that_mixture_meV_per_atom": 7}, "structure": {"cell": {"a": 7.036, "b": 12.186, "c": 7.042, "beta": 109.47}, "sites": [["La", "2a", 0, 0, 0], ["Th", "2d", 0, 0.5, 0.5], ["Th", "4g", 0, 0.333, 0], ["Th", "4h", 0, 0.1644, 0.5], ["S", "4i", 0.2543, 0, 0.7502], ["S", "8j", 0.2469, 0.3315, 0.7473]], "relaxed_in": "r²SCAN", "before_relaxation": {"source": "a calculated one from the Alexandria database", "space_group": "C2/m", "cell": {"a": 7.042, "b": 12.142, "c": 7.034, "beta": 109.34}, "sites": [["La", "2a", 0, 0, 0], ["Th", "2d", 0, 0.5, 0.5], ["Th", "4g", 0, 0.3329, 0], ["Th", "4h", 0, 0.1648, 0.5], ["S", "4i", 0.2537, 0, 0.7502], ["S", "8j", 0.2473, 0.3317, 0.7476]]}}, "notes_on_the_results": {"notes": ["Through its 6 S, La shares edges with 12 Th, and corners with 6 Th. Through their 6 S, Th1 and Th3 each share edges with 2 La and 10 Th, and corners with 2 La and 4 Th (Th–S–Th 178 to 179°). Through its 6 S, Th2 shares edges with 3 La and 9 Th, and corners with 6 Th (Th–S–Th 178 to 179°).", "No lower state came from starting with parallel or opposed spins. The first, coarse run had moments, which died in the relaxation."]}, "run_times": {"relaxation_and_ground_state": ["The learned potential PET-MAD, first guess at the structure, which DFT may not use (12 atoms): 11 s on 4 vCPUs (AMD EPYC).", "Our DFT code, r²SCAN single point, 2 runs (12 atoms): 28 s (5×5×5 k-mesh, light settings) and 85 s (36 k-points, spin-polarised) on 4 vCPUs (Intel Xeon).", "Our DFT code, r²SCAN single point, 9 runs (12 atoms): from 7 s to 25 s (both of those: 5×5×5 k-mesh, spin-polarised, light settings) on 16 vCPUs (Intel Xeon), summing to 2.4 min.", "Our DFT code, r²SCAN relaxation, 3 runs (12 atoms, 5 steps): from 31 s to 93 s (both of those: 135 k-points, spin-polarised) on 16 vCPUs (Intel Xeon), summing to 2.9 min.", "Our DFT code, r²SCAN single point with band energies (12 atoms, 180 k-points, bands at 230 k-points): 70 s on 16 vCPUs (Intel Xeon).", "Our DFT code, r²SCAN single point with density of states (12 atoms, 4×4×4 k-mesh, 8×8×8 k-mesh for the density of states): 20 s on 16 vCPUs (Intel Xeon).", "Our DFT code, r²SCAN+SOC single point with density of states (12 atoms, 4×4×4 k-mesh, 8×8×8 k-mesh for the density of states): 51 s on 16 vCPUs (Intel Xeon).", "Together these used 2.2 vCPU-hours."]}}